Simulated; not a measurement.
{"formula": "Sr2Au4Ge3As", "space_group": "P-4m2", "property": "plasma frequency and Fermi velocity", "method": {"name": "r²SCAN", "program": "The DFT code and BoltzTraP2 26.3.1", "known_error": "In our tests on 28 metals, its plasma frequencies missed the measured ones by 13% in the median and were mostly too high, most of all in the magnets Fe and FeSn, at 1.7 and 2.6 times the measured."}, "notes": ["BoltzTraP2 interpolated the bands from 605 irreducible k-points. The sums over the Fermi surface are at 300 K, without spin–orbit coupling. The plasma frequency is Drude's, unscreened. All electrons are taken to have one mean free path λ, which isn't calculated. Correlations that make electrons heavier are left out."], "structure": {"cell": {"a": 4.538, "c": 10.551}, "sites": [["Sr", "2g", 0, 0.5, 0.2476], ["Au", "1a", 0, 0, 0], ["Au", "1b", 0.5, 0.5, 0], ["Au", "2g", 0, 0.5, 0.6327], ["Ge", "1c", 0.5, 0.5, 0.5], ["Ge", "2g", 0, 0.5, 0.8719], ["As", "1d", 0, 0, 0.5]], "relaxed_in": "r²SCAN", "starting_structure": "a calculated one from the Alexandria database"}, "values": {"plasma_frequency_eV": 4.27, "rms_fermi_velocity_1e5_m_per_s": 6.19, "resistivity_times_mean_free_path_1e-16_ohm_m2": 18.3, "lowest_plasma_frequency_eV": 3.08, "highest_plasma_frequency_eV": 4.75, "resistivity_times_mean_free_path_along_best_axis_1e-16_ohm_m2": 14.9, "resistivity_times_mean_free_path_along_worst_axis_1e-16_ohm_m2": 33.2}, "ground_state": {"method": "r²SCAN", "program": "dft", "energy_above_hull_meV_per_atom": 75, "magnetic_order": "none"}, "notes_on_the_results": {"notes": ["The plasma frequency is 4.75 eV in the ab plane and 3.08 along c, with a root mean square of 4.27. On their own k-mesh, these sums have 0.40 states per eV and atom at the Fermi level.", "The resistivity times λ is 14.9 × 10⁻¹⁶ Ω m² in the ab plane and 33.2 along c, with a harmonic mean of 18.3."]}, "run_times": {"this_property": ["r²SCAN single point with band energies (10 atoms, 196 k-points, bands at 42 k-points): 35 s on 4 vCPUs (AMD EPYC).", "r²SCAN single point with band energies, 6 runs (10 atoms, 196 k-points): from 17 s (bands at 105 k-points) to 42 s (bands at 320 k-points) on 16 vCPUs (AMD EPYC), summing to 3.1 min.", "BoltzTraP2, band interpolation and Boltzmann transport, 4 runs (10 atoms, 4 bands): from 6 s (234 irreducible k-points) to 8 s (105 irreducible k-points) on 4 vCPUs (AMD EPYC), summing to 28 s.", "Together these used 54 vCPU-minutes."]}}